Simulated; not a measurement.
{"material": "Pnma LaLuO₃(001) on Pm-3m RuAl(110)", "what": "A dielectric film's permittivity, and the inverse capacitance of its ideal interface, calculated in r²SCAN+rVV10", "check_against_measurements": "The interface capacitance from this method failed its check against measurements, so it is only an ideal, abrupt interface's and shouldn't be taken for a real device's. On six measured capacitors it did worse than guessing, being about 60 m²/F too low for two of amorphous Al₂O₃, for which sapphire stood in, and from 7 too low to 9 too high for the others. The permittivities were far better than guessing, but also missed the bars that were set beforehand: the static one through a few crystals with soft modes, and the electronic one narrowly.", "cell": {"method": "Both lattices are from r²SCAN+rVV10 in VASP, and the electrode is strained to fit the film. This is the pair's smallest fit, whose faces needn't be those that would grow. The learned potential PET-MAD, with D3's dispersion, relaxed 32 placings and chose the endings and how the two lie. r²SCAN+rVV10 in our DFT code then relaxed the stack to 0.01 eV/Å, within any symmetry that it nearly had, and with the electrode's last 3 Å held where that potential left it. The DFT runs have no spin. It wasn't searched for unstable modes, and nothing tests whether the two would react.", "film": {"bulk_lattice_lengths_A": [5.956, 8.295, 5.778], "atoms": 90, "thickness_between_outer_atoms_A": 24.8, "plane_at_the_interface_before_relaxing": "3 O"}, "electrode": {"bulk_lattice_lengths_A": [2.979, 2.979, 2.979], "atoms": 40, "thickness_between_outer_atoms_A": 8.8, "plane_at_the_interface_before_relaxing": "4 Ru and 4 Al", "strain_in_the_plane": "−0.0% and −1.5%"}, "shortest_distance_across": "1.87 Å, from the electrode's Al to the film's O"}, "definitions": "The permittivity is along the film's normal. For a film of thickness t, 1/C per area is t/(ε ε₀) plus this one interface's inverse capacitance, and a capacitor's other interface adds its own. t counts from where the film would begin if all its atoms had the density of its middle, and each Å by which that plane is moved into the film adds 11.29/ε m²/F. A negative value only means that the film acts thinner than t. The added oxide thickness is the same quantity in Å of SiO₂. The electrode's imperfect screening is included. A small part of that, the Fermi level's rise within its bands, was worked out from its levels outside the program. Here t counts from 1.13 Å above the electrode's highest atom. Our DFT code's own output counts t from the input's dielectric_boundary, midway between the two sides, and lacks that small part, so it prints another value.", "with_relaxed_ions": {"method": "r²SCAN+rVV10, on 5×3 k-points with 0.15 eV of Gaussian smearing. A charged sheet over the film draws in 3×10¹² electrons per cm², and the values come from a straight line through the potential's change in the film. The ions relax in its field, at 0 K, with the film free along its normal and in shear but clamped in its plane. Constant forces cancel those that the first relaxation left.", "program": "Our DFT code (PAW, 500 eV)", "known_error": "The permittivity was a median of 4% from measurements at room temperature, on 39 crystals, but four of the five measured above 30 came out 18 to 110% too high. The inverse capacitance failed its check, and in trials on about 40 stacks a thicker film, a tighter relaxation or an electrode's finer k-mesh moved it by up to 0.8 m²/F, but for one that then fell into another structure.", "errors_from_the_lines_bend_and_any_leak_alone": {"permittivity": 0.08, "inverse_capacitance_m2_per_F": 0.01}, "static_permittivity": 29.5, "inverse_interface_capacitance_m2_per_F": 0.4, "added_oxide_thickness_A": 0.2}, "with_frozen_ions": {"method": "r²SCAN+rVV10, on 5×3 k-points with 0.15 eV of Gaussian smearing. A charged sheet over the film draws in 3×10¹² electrons per cm², and the values come from a straight line through the potential's change in the film. The ions are frozen.", "program": "Our DFT code (PAW, 500 eV)", "known_error": "The permittivity was 5% too high on average, against 36 measured crystals. This inverse capacitance wasn't compared with measurements. A k-mesh twice as fine moved it by up to 0.3 m²/F on ten electrodes. VASP repeated it within 0.5 on five of the six stacks that had a value in both codes.", "errors_from_the_lines_bend_and_any_leak_alone": {"permittivity": 0.006, "inverse_capacitance_m2_per_F": 0.04}, "electronic_permittivity": 4.51, "inverse_interface_capacitance_m2_per_F": -0.5, "added_oxide_thickness_A": -0.2}, "bulk_crystal": {"method": "The dielectric response of the film's bulk crystal in r²SCAN+rVV10, along the film's normal, at 0 K and in a fixed cell", "program": "our DFT code", "known_error": "Against measurements, the electronic value was 5% too high on average (41 crystals). The static one was a median of 5% off (43), but up to 60% too high where a mode is soft, and over three times too high in rutile.", "warnings": ["Some of these results are doubtful; see the notes after them."], "pressure_at_this_lattice_GPa": 2.5, "static_permittivity": 27.9, "electronic_permittivity": 4.51, "notes_on_the_results": {"warnings": ["The static dielectric tensor may be off by 0.1% because a polar mode is soft. Rerun with .accuracy('high') and without any SCF tolerance, then compare the two tensors."]}}, "structure": {"about": "As relaxed above. The first 90 atoms are the film's.", "cell_in_the_plane_A": [[5.956, 0.0], [0.0, 8.295]], "symbols": "O O O La Lu Lu La O O O O O O La Lu Lu La O O O O O O La Lu Lu La O O O O O O La Lu Lu La O O O O O O La Lu Lu La O O O O O O La Lu Lu La O O O O O O La Lu Lu La O O O O O O La Lu Lu La O O O O O O La Lu Lu La O O O Ru Al Ru Al Ru Al Ru Al Ru Al Ru Al Ru Al Ru Al Ru Al Ru Al Ru Al Ru Al Ru Al Ru Al Ru Al Ru Al Ru Al Ru Al Ru Al Ru Al", "positions_A": "2.31 4.06 41.47; 2.31 0.09 41.47; -0.23 6.22 41.40; 3.29 2.08 40.74; 0.34 8.22 40.67; 0.34 4.23 40.67; 3.40 6.22 40.98; 5.77 2.08 40.53; 4.36 4.62 39.48; 4.36 7.82 39.48; 1.13 4.53 38.77; 1.13 7.92 38.77; 2.74 2.08 38.52; 5.72 6.22 37.82; 3.05 8.28 37.80; 3.05 4.17 37.80; 0.34 2.08 37.70; 3.32 6.22 37.07; 4.81 3.58 36.60; 4.81 0.58 36.60; 1.84 3.59 36.03; 1.84 0.56 36.03; 0.35 6.22 35.53; 3.33 2.08 34.95; 0.06 0.01 34.85; 0.06 4.14 34.85; 2.75 6.22 34.76; 5.73 2.08 34.13; 4.21 4.68 33.72; 4.21 7.77 33.72; 1.25 4.67 33.09; 1.25 7.77 33.09; 2.75 2.08 32.64; 5.74 6.22 32.02; 3.05 0.01 31.94; 3.05 4.14 31.94; 0.36 2.08 31.86; 3.34 6.22 31.25; 4.86 3.63 30.80; 4.86 0.52 30.80; 1.89 3.63 30.16; 1.89 0.52 30.16; 0.36 6.22 29.73; 3.34 2.08 29.10; 0.07 0.00 29.03; 0.07 4.15 29.03; 2.76 6.22 28.96; 5.74 2.08 28.33; 4.21 4.67 27.89; 4.21 7.78 27.89; 1.24 4.67 27.25; 1.24 7.78 27.25; 2.76 2.08 26.81; 5.74 6.22 26.19; 3.05 0.00 26.11; 3.05 4.15 26.11; 0.36 2.08 26.04; 3.34 6.22 25.41; 4.86 3.63 24.97; 4.86 0.52 24.97; 1.89 3.63 24.33; 1.89 0.52 24.33; 0.36 6.22 23.90; 3.35 2.08 23.28; 0.07 0.00 23.20; 0.07 4.15 23.20; 2.76 6.22 23.11; 5.74 2.08 22.50; 4.23 4.67 22.05; 4.23 7.78 22.05; 1.25 4.70 21.43; 1.25 7.75 21.43; 2.77 2.08 20.97; 5.75 6.22 20.34; 3.04 0.01 20.29; 3.04 4.14 20.29; 0.34 2.08 20.18; 3.34 6.22 19.62; 4.85 3.64 19.13; 4.85 0.51 19.13; 1.75 3.63 18.56; 1.75 0.53 18.56; 0.33 6.22 17.95; 3.28 2.08 17.49; 5.96 8.29 17.31; 5.96 4.16 17.31; 2.79 6.22 17.36; 5.68 2.08 16.65; 3.91 4.33 16.66; 3.91 8.11 16.66; 3.99 4.15 6.00; 5.48 2.08 6.04; 3.99 2.08 8.12; 5.47 4.15 8.09; 3.99 4.14 10.20; 5.47 2.08 10.24; 4.03 2.08 12.39; 5.44 4.16 12.36; 3.92 4.20 14.62; 5.52 2.08 14.79; 3.99 0.00 6.00; 5.48 6.22 6.04; 3.99 6.22 8.12; 5.47 0.00 8.09; 3.99 0.01 10.20; 5.46 6.22 10.19; 3.99 6.22 12.28; 5.44 0.00 12.36; 3.92 8.24 14.62; 5.49 6.22 14.35; 1.01 4.15 6.00; 2.50 2.08 6.04; 1.01 2.08 8.12; 2.50 4.15 8.09; 1.00 4.14 10.22; 2.50 2.08 10.27; 0.96 2.08 12.40; 2.52 4.13 12.30; 1.03 4.19 14.39; 2.52 2.08 14.32; 1.01 0.00 6.00; 2.50 6.22 6.04; 1.01 6.22 8.12; 2.50 0.00 8.09; 1.00 0.01 10.22; 2.51 6.22 10.19; 0.99 6.22 12.25; 2.52 0.02 12.30; 1.03 8.26 14.39; 2.48 6.22 14.22"}, "run_times": ["structure search with the learned potential PET-MAD and D3 (130 atoms): 262 s on 16 vCPUs (AMD EPYC).", "r²SCAN+rVV10 relaxation of the stack in our DFT code (130 atoms): 929 s on 16 vCPUs (AMD EPYC).", "r²SCAN+rVV10 gating of the stack with frozen ions in our DFT code (130 atoms): 774 s on 16 vCPUs (AMD EPYC).", "r²SCAN+rVV10 gating of the stack with relaxed ions in our DFT code (130 atoms): 2,744 s on 32 vCPUs (AMD EPYC).", "r²SCAN+rVV10 dielectric response of the bulk crystal in our DFT code (20 atoms): 229 s on 16 vCPUs (AMD EPYC)."]}